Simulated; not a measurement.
{"material": "amorphous Al₅₅Hf₄₀Sr₅ oxide", "nominal_atomic_percent": {"Al": 20.56, "Hf": 14.95, "O": 62.62, "Sr": 1.87}, "how_its_cells_were_made": "The learned potential PET-MAD-S 1.6 cooled 6 melts of about 100 atoms (starting temperature 3900 to 4500 K) at 86 to 98 K/ps, with its pressure corrected to DFT's, to 45% of their starting temperature, and then to 300 K in a few ps. VASP, in r²SCAN+rVV10 without spin, then relaxed each glass's atoms and volume at 0 K. Springs kept the hot anions from pairing. So fast a quench leaves more disorder than a real glass has, and the composition may really crystallise or unmix.", "cell": "Number 3 of 6. One cell's values scatter about the glass's.", "atoms_in_the_cell": {"Al": 22, "Hf": 15, "O": 65, "Sr": 2}, "structure": {"method": "A learned potential's quench, last relaxed in r²SCAN+rVV10 by our DFT code.", "cubic_cell_side_angstrom": 10.75, "positions_angstrom": {"Al": [[1.77, 9.52, 0.61], [10.34, 0.02, 10.39], [2.98, 1.59, 4.74], [9.26, 2.86, 9.7], [6.1, 3.22, 0.11], [6.5, 8.79, 2.79], [5.35, 1.02, 8.75], [8.86, 10.52, 2.9], [0.15, 8.84, 3.53], [1.81, 6.86, 10.09], [2.32, 1.16, 9.54], [8.39, 10.68, 7.84], [3.71, 6.05, 7.54], [6.89, 5.18, 4.88], [10.61, 1.79, 4.39], [6.67, 1.97, 3.75], [10.74, 5.08, 8.12], [4.26, 1.16, 2.02], [1.95, 6.6, 2.56], [2.72, 3.98, 8.69], [4.29, 7.3, 4.83], [7.99, 2.45, 6.39]], "Hf": [[9.05, 3.12, 1.84], [3.53, 9.93, 7.39], [7.35, 0.42, 0.39], [4.52, 4.24, 3.13], [9.11, 6.73, 2.51], [5.88, 10.39, 5.28], [9.15, 6.84, 5.94], [0.3, 9.26, 6.48], [6.85, 6.2, 0.48], [4.76, 9.15, 10.59], [3.02, 9.66, 3.48], [9.46, 7.93, 9.63], [6.02, 4.33, 8.05], [6.38, 8.0, 7.67], [0.23, 1.98, 7.35]], "O": [[2.73, 8.39, 10.43], [5.36, 6.22, 8.02], [5.34, 5.91, 4.4], [7.44, 7.56, 9.31], [7.2, 6.68, 6.33], [1.36, 0.42, 0.05], [5.14, 0.56, 7.1], [9.65, 2.48, 5.78], [1.88, 8.85, 7.56], [9.67, 8.1, 7.56], [6.9, 4.71, 9.77], [3.76, 3.14, 4.68], [9.32, 0.32, 1.08], [7.95, 1.49, 2.65], [1.33, 1.94, 5.41], [6.43, 9.65, 1.25], [3.81, 0.24, 9.34], [3.17, 6.5, 6.01], [3.58, 10.71, 5.34], [8.91, 6.9, 0.49], [3.11, 7.57, 3.48], [1.25, 3.83, 7.74], [7.29, 9.68, 6.87], [2.72, 5.77, 8.99], [7.85, 2.49, 0.01], [1.41, 9.14, 2.26], [7.42, 9.87, 3.85], [2.67, 5.06, 3.07], [7.09, 1.39, 5.34], [10.24, 0.18, 3.88], [8.5, 5.8, 4.31], [6.3, 10.55, 9.57], [7.09, 7.2, 2.4], [3.71, 10.2, 1.37], [1.89, 0.91, 7.82], [1.43, 9.33, 4.77], [0.2, 6.43, 9.27], [10.23, 3.4, 0.32], [10.6, 5.68, 6.5], [10.57, 3.01, 3.13], [4.01, 4.2, 7.53], [5.47, 2.7, 9.21], [9.51, 3.85, 8.31], [4.68, 8.71, 8.59], [5.7, 4.58, 1.23], [6.52, 3.7, 3.8], [10.34, 1.49, 9.27], [8.36, 4.91, 1.82], [5.7, 1.57, 0.87], [0.17, 9.03, 10.51], [8.84, 10.08, 9.48], [2.68, 0.93, 3.12], [9.39, 8.8, 2.54], [5.29, 0.92, 3.52], [4.89, 8.59, 6.15], [7.91, 1.64, 7.95], [1.69, 6.15, 0.9], [10.02, 0.11, 7.02], [0.32, 6.87, 3.24], [7.12, 4.02, 6.38], [9.9, 8.38, 5.03], [2.6, 2.82, 9.93], [3.85, 2.86, 1.9], [5.27, 7.35, 0.34], [5.05, 8.95, 3.78]], "Sr": [[1.66, 3.55, 1.35], [1.71, 4.63, 5.23]]}}, "density": {"method": "The volume that VASP's r²SCAN+rVV10 gave after the learned potential's quench.", "known_error": "It was 4% from the measured density (root mean square) in 45 oxide glasses and dense films.", "g_per_cm3": 6.0}, "thermal_conductivity": {"method": "Calculated by the harmonic theory of Allen and Feldman, in r²SCAN+rVV10 without spin, by our plane-wave PAW DFT code. That relaxed the cell's atoms again at its volume, to 0.003 eV/Å, and found its force constants by perturbation theory, at 500 eV and Γ. They were interpolated to 4×4×4 wavevectors, with the long-ranged forces of the Born charges. A mode's diffusivity sums its couplings to the others by the heat flux, and we gave that sum's delta function a Gaussian's standard deviation of 1.3 meV, which is four spacings of the lower half of the modes. The modes have Bose–Einstein statistics, and the structure is frozen at every temperature. Anharmonicity, the long free paths of sound waves, any electrons' heat and a film's interfaces are left out.", "known_error": "It usually reads low, and it failed its check on films. For about 55 bulk oxide glasses at room temperature, it gave a median 0.8 of the measured value, and 0.65 to 1.1 for eight in ten. About a quarter of those were measured as diffusivities, which we multiplied by our own heat capacities. For 19 oxide and nitride films the median was 0.8 too, but that range was 0.5 to 1.6, and it predicted the changes between one laboratory's films no better than assuming none. In–Zn and In–Ga–Zn oxides read 0.45 to 0.75, and no oxide of Hf or Zr could be checked. Other temperatures are nearly unchecked, and the cold values can be much lower still, as Si₃N₄'s was at 100 K.", "at_300_k_w_per_m_k": 0.857, "along_x_y_and_z_at_300_k_w_per_m_k": [0.897, 0.824, 0.851], "by_temperature_w_per_m_k": {"100 K": 0.378, "150 K": 0.55, "200 K": 0.683, "250 K": 0.783, "300 K": 0.857, "400 K": 0.953, "500 K": 1.01, "600 K": 1.04}}, "dielectric_response": {"method": "Perturbation theory in r²SCAN+rVV10 by our DFT code, on a shifted 2×2×2 mesh, with the ions' part from the harmonic modes at Γ. One soft mode can dominate that part in a cell.", "known_error": "These weren't themselves checked against measurements. In 356 oxide cells both constants were a median 2% above those of a method in VASP, whose static constant erred by about 25% against measured oxides. That one was 1.6 to 1.8 times too high for five of nine films with much La or Zr, and only 0.4 to 0.6 of the four highest measured constants, those of Nb₂O₅, SrTa₂O₆, LaLuO₃ and a bismuth borate.", "electronic_dielectric_constant": 3.44, "static_dielectric_constant": 12.9, "mean_born_charges_e": {"Al": 2.84, "Hf": 4.66, "O": -2.12, "Sr": 2.58}}, "run_times": ["r²SCAN+rVV10 relaxation, perturbation theory with a field and Allen–Feldman sums in our DFT code (104 atoms): 717 s on 16 vCPUs (AMD EPYC)."]}